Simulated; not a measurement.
{"material": "amorphous SiO₂/largely crystalline HfO₂ with an oxide layer of 75% Be and 25% Sr", "family": "dipole layers between amorphous silica and largely crystalline hafnia", "design": {"dopant": "Be", "codopant": "Sr", "share": 25}, "added_cations_1e14_per_cm2": {"Be": 5.44, "Sr": 1.81}, "method": "Learned potentials made this structure. NEP89 quenched the two films, and PET-MAD relaxed them, and then, with every mass set to 25 u, melted the middle of the stack at 5000 K, held it at 3200 K for 4.5 ps, cooled it to 1400 K in 9 ps and then to 100 K, and relaxed it. r²SCAN at 500 eV (PAW, Γ point, dipole correction) then relaxed it for up to 12 steps, towards 0.12 eV/Å. Atoms tagged 0 stayed where the potentials put them, and those tagged 2 moved as one body. The undoped stacks' and crystalline oxides' values were calculated beforehand in the DFT code, with the same PAW files. A threshold shift is the vacuum step of a blank, which is the same stack with a layer of HfO₂, less this stack's.", "check_against_measurements": "This method missed its check: for six elements, differences between mean shifts were 0.32 V off, where 0.25 was allowed and predicting no change gives 0.44. That supports a large change's direction, and not its size. The other quantities are unchecked. No measured shift was compared for Be. Measured with Sr alone, in other stacks: the most negative of five caps of unknown dose (Kirsch et al., Applied Physics Letters, 2008), whose shifts were 0.25 to 0.6 V in size (Sivasubramani et al., VLSI Symposium 2007).", "limits": "There is no silicon channel, gate metal or fixed charge, and the layer was put at the interface by hand. The potentials have no explicit long-range electrostatics. PET-MAD's energies favour large dipoles more than r²SCAN's do, so it probably exaggerates differences between layers. The slab's free faces can set its gap. The melt's height is fixed by an assumed volume for each oxide, which the added thickness mostly repeats.", "note": "This is one small glass. Its step scatters from glass to glass by 0.6 to 1.2 V, depending on the layer, so only the mean of many is a prediction. A state's shares are as the DFT code divides it among the atoms, and another division would give other shares.", "zero_of_the_shifts": "The blank only adds HfO₂ to HfO₂, which should shift nothing, yet its vacuum step lies 0.26 ± 0.05 V from that of the stack with no layer, for an unknown cause. So the zero of these shifts is unsure by about that much, and those from the blank were mostly more negative than the measured ones.", "threshold_shift_of_all_cells_V": {"mean": -0.321, "standard_error": 0.072, "cells": 128, "mean_from_the_stack_with_no_layer": -0.056}, "r2SCAN": {"vacuum_step_hafnia_less_silica_eV": -0.846, "slab_gap_eV": 4.057, "highest_filled_state_shares": {"O": 0.96, "Si": 0.0, "Hf": 0.04, "Be": 0.0, "Sr": 0.0}, "lowest_empty_state_shares": {"O": 0.39, "Si": 0.03, "Hf": 0.57, "Be": 0.0, "Sr": 0.01}, "threshold_shift_V": -0.931, "largest_force_left_eV_per_angstrom": 0.054, "dopants": {"Be": {"effective_coordination_number": 3.23, "oxygen_bond_angstrom": 1.576, "share_of_its_oxygens_on_Si": 0.76, "share_of_its_oxygens_on_Hf": 0.35}, "Sr": {"effective_coordination_number": 5.45, "oxygen_bond_angstrom": 2.566, "share_of_its_oxygens_on_Si": 0.75, "share_of_its_oxygens_on_Hf": 0.5}}, "Si_O_Si_bridges": 36, "oxygens_on_one_Si": 24, "O_O_bonds": 0}, "structure_from_the_learned_potentials": {"cell_angstrom": [10.5, 10.5, 29.0], "elements": "O O Si O Si Si Si O O O O Si O O O O O O O Si O Si O Si O Si Si O O Si O Si O O O O O Si O O Si O Si Si O O Si O O O O Si Si O O O Si O Si O O O O O O O O Si O Si Si O O O O O Hf O O Hf Hf Hf O O Hf O O O O O Hf O O Hf Hf Hf Hf O O O O O Hf O Hf O O O Hf O O O O O O O Hf Hf Hf Hf Hf O Hf Hf O O O O O O Hf O O Hf O O O Hf O O Hf O O O Be Sr O Be Be Be O Be O O O O Be O O Sr", "tags": "1010111001001001011010101001001001000011101110100000010011100111011000101121211111112112222112121211112112212112222211111121211111112111122111111111111111111111", "positions_angstrom": [[3.326, 1.379, 10.242], [4.858, 1.587, 7.854], [5.122, 7.026, 9.666], [4.294, 5.002, 6.933], [1.909, 10.48, 15.404], [2.34, 1.256, 11.537], [4.126, 6.402, 15.0], [9.667, 4.363, 6.337], [8.791, 8.791, 8.48], [3.764, 2.848, 14.84], [9.619, 6.216, 8.001], [8.195, 3.984, 6.958], [4.413, 6.63, 11.039], [8.882, 0.385, 5.386], [7.023, 5.058, 6.602], [8.007, 2.732, 10.91], [2.601, 3.229, 6.121], [2.924, 10.37, 12.214], [9.16, 6.806, 12.365], [2.325, 1.642, 6.222], [1.36, 4.049, 14.245], [7.65, 1.052, 6.232], [0.046, 9.061, 12.168], [9.894, 7.629, 8.737], [6.608, 7.51, 12.184], [5.708, 5.776, 7.19], [1.197, 8.036, 6.461], [1.168, 6.034, 12.3], [0.794, 8.129, 8.058], [0.125, 5.529, 6.907], [5.978, 8.381, 9.833], [8.999, 10.402, 8.486], [2.305, 1.253, 7.825], [1.47, 1.443, 14.814], [0.942, 1.291, 5.479], [7.701, 0.554, 7.784], [5.988, 5.991, 8.777], [3.509, 1.893, 8.732], [8.373, 8.806, 10.938], [9.924, 4.575, 10.632], [2.257, 2.7, 14.148], [0.524, 9.231, 5.608], [6.84, 8.885, 11.091], [4.055, 9.963, 13.307], [6.611, 2.379, 14.463], [8.339, 3.732, 8.555], [7.124, 2.635, 17.51], [3.242, 3.494, 8.741], [4.696, 9.592, 7.298], [5.389, 7.23, 6.528], [7.774, 2.646, 6.179], [4.857, 0.524, 6.597], [4.173, 8.086, 7.206], [7.507, 5.343, 10.828], [3.883, 7.493, 8.699], [3.593, 0.827, 5.613], [8.457, 4.134, 10.164], [5.923, 10.171, 16.19], [1.282, 5.635, 13.88], [1.544, 5.079, 7.567], [6.196, 0.616, 5.698], [6.358, 10.379, 11.392], [7.906, 4.01, 17.135], [10.39, 7.27, 10.258], [0.556, 6.672, 5.84], [9.285, 0.521, 9.909], [4.799, 5.037, 15.685], [10.387, 0.167, 5.966], [2.803, 8.039, 6.345], [2.924, 4.26, 7.336], [7.656, 6.18, 12.212], [10.269, 0.291, 7.576], [5.112, 2.626, 20.446], [8.601, 0.958, 20.799], [6.182, 4.385, 21.79], [5.521, 2.64, 17.05], [1.907, 6.132, 22.767], [5.113, 6.142, 20.334], [7.729, 7.772, 17.143], [1.547, 6.282, 18.967], [10.14, 8.255, 13.961], [7.803, 9.589, 16.449], [0.572, 0.638, 19.375], [8.605, 7.916, 20.814], [9.592, 0.883, 22.545], [7.412, 2.523, 19.116], [5.629, 3.126, 12.18], [6.18, 0.885, 21.798], [8.378, 2.633, 22.892], [3.237, 7.883, 22.729], [7.07, 6.137, 21.172], [2.586, 6.33, 14.509], [0.019, 6.37, 14.635], [1.907, 9.629, 22.771], [4.178, 7.894, 20.875], [7.071, 2.634, 21.173], [1.546, 2.529, 19.058], [8.376, 6.127, 22.888], [7.854, 6.1, 19.292], [9.535, 9.705, 17.543], [8.854, 0.91, 12.366], [2.729, 5.918, 17.33], [9.594, 4.383, 22.532], [3.477, 4.142, 19.048], [5.654, 4.108, 13.806], [3.233, 0.881, 22.718], [0.156, 2.625, 21.829], [0.796, 1.018, 11.342], [7.071, 9.635, 21.176], [8.623, 4.231, 20.779], [2.588, 6.226, 20.81], [8.376, 9.629, 22.898], [0.155, 6.13, 21.832], [0.154, 9.629, 21.84], [6.18, 7.885, 21.799], [0.867, 4.378, 23.605], [4.207, 4.376, 20.92], [4.157, 0.888, 20.876], [6.876, 1.522, 12.412], [8.981, 7.873, 18.772], [3.679, 4.017, 17.15], [0.759, 4.487, 19.457], [9.592, 7.883, 22.541], [9.216, 4.474, 18.834], [3.235, 4.385, 22.717], [3.237, 7.963, 18.748], [7.888, 1.26, 17.026], [2.65, 9.543, 20.885], [8.49, 8.885, 14.706], [4.899, 6.091, 13.573], [5.187, 1.243, 15.432], [5.113, 9.633, 20.347], [0.867, 0.883, 23.614], [9.107, 0.806, 18.801], [5.31, 0.489, 13.48], [2.137, 2.882, 17.17], [0.587, 8.085, 19.165], [1.906, 2.63, 22.765], [0.866, 7.877, 23.612], [7.727, 9.657, 19.215], [1.956, 9.741, 18.89], [4.316, 7.583, 16.049], [10.035, 6.128, 17.925], [2.584, 2.658, 20.914], [10.431, 5.851, 11.293], [2.305, 8.012, 11.085], [4.255, 8.444, 12.956], [4.985, 7.156, 12.436], [3.583, 7.292, 17.363], [9.026, 1.572, 10.928], [2.602, 2.47, 12.578], [9.573, 8.081, 11.353], [7.358, 5.232, 13.51], [3.121, 0.941, 19.095], [2.007, 10.225, 16.954], [3.473, 10.363, 14.824], [10.154, 0.085, 11.831], [10.001, 2.627, 18.408], [1.033, 9.332, 14.723], [8.37, 5.917, 15.818]]}, "structure_after_r2SCAN": {"cell_angstrom": [10.5, 10.5, 29.0], "elements": "O O Si O Si Si Si O O O O Si O O O O O O O Si O Si O Si O Si Si O O Si O Si O O O O O Si O O Si O Si Si O O Si O O O O Si Si O O O Si O Si O O O O O O O O Si O Si Si O O O O O Hf O O Hf Hf Hf O O Hf O O O O O Hf O O Hf Hf Hf Hf O O O O O Hf O Hf O O O Hf O O O O O O O Hf Hf Hf Hf Hf O Hf Hf O O O O O O Hf O O Hf O O O Hf O O Hf O O O Be Sr O Be Be Be O Be O O O O Be O O Sr", "tags": "1010111001001001011010101001001001000011101110100000010011100111011000101121211111112112222112121211112112212112222211111121211111112111122111111111111111111111", "positions_angstrom": [[3.363, 1.36, 10.242], [4.858, 1.587, 7.854], [5.113, 7.0, 9.679], [4.294, 5.002, 6.933], [2.064, 10.254, 15.514], [2.483, 1.122, 11.592], [4.229, 6.185, 15.064], [9.667, 4.363, 6.337], [8.791, 8.791, 8.48], [3.892, 2.644, 14.95], [9.619, 6.216, 8.001], [8.195, 3.984, 6.958], [4.418, 6.575, 11.051], [8.882, 0.385, 5.386], [7.023, 5.058, 6.602], [8.083, 2.654, 10.942], [2.601, 3.229, 6.121], [3.168, 10.255, 12.215], [9.228, 6.682, 12.387], [2.325, 1.642, 6.222], [1.454, 3.826, 14.304], [7.65, 1.052, 6.232], [0.087, 8.942, 12.279], [9.894, 7.629, 8.737], [6.654, 7.386, 12.223], [5.708, 5.776, 7.19], [1.197, 8.036, 6.461], [1.209, 5.913, 12.402], [0.794, 8.129, 8.058], [0.125, 5.529, 6.907], [5.996, 8.327, 9.886], [8.999, 10.402, 8.486], [2.305, 1.253, 7.825], [1.598, 1.224, 14.929], [0.942, 1.291, 5.479], [7.701, 0.554, 7.784], [5.988, 5.991, 8.777], [3.509, 1.893, 8.732], [8.419, 8.71, 10.966], [9.962, 4.524, 10.637], [2.384, 2.488, 14.263], [0.524, 9.231, 5.608], [6.888, 8.779, 11.142], [4.206, 9.805, 13.383], [6.745, 2.238, 14.513], [8.339, 3.732, 8.555], [7.393, 2.374, 17.65], [3.242, 3.494, 8.741], [4.696, 9.592, 7.298], [5.389, 7.23, 6.528], [7.774, 2.646, 6.179], [4.857, 0.524, 6.597], [4.173, 8.086, 7.206], [7.529, 5.244, 10.865], [3.883, 7.493, 8.699], [3.593, 0.827, 5.613], [8.496, 4.056, 10.182], [6.156, 10.016, 16.287], [1.365, 5.42, 13.965], [1.544, 5.079, 7.567], [6.196, 0.616, 5.698], [6.423, 10.273, 11.456], [8.192, 3.745, 17.293], [10.423, 7.244, 10.261], [0.556, 6.672, 5.84], [9.328, 0.494, 9.9], [4.967, 4.844, 15.738], [10.387, 0.167, 5.966], [2.803, 8.039, 6.345], [2.924, 4.26, 7.336], [7.711, 6.067, 12.253], [10.269, 0.291, 7.576], [5.404, 2.342, 20.604], [8.89, 0.682, 20.942], [6.471, 4.106, 21.938], [5.801, 2.417, 17.143], [2.196, 5.852, 22.914], [5.408, 5.868, 20.488], [7.962, 7.523, 17.292], [1.81, 6.04, 19.121], [10.287, 8.035, 14.048], [8.011, 9.353, 16.628], [0.853, 0.361, 19.52], [8.887, 7.645, 20.957], [9.882, 0.603, 22.692], [7.679, 2.237, 19.254], [5.707, 2.958, 12.241], [6.47, 0.605, 21.945], [8.668, 2.353, 23.039], [3.526, 7.604, 22.876], [7.359, 5.858, 21.319], [2.669, 6.078, 14.638], [0.094, 6.13, 14.73], [2.197, 9.349, 22.918], [4.468, 7.616, 21.033], [7.36, 2.354, 21.32], [1.829, 2.252, 19.216], [8.666, 5.848, 23.035], [8.137, 5.824, 19.435], [9.77, 9.438, 17.682], [8.965, 0.824, 12.406], [2.966, 5.655, 17.468], [9.883, 4.104, 22.679], [3.831, 3.873, 19.17], [5.756, 3.949, 13.859], [3.522, 0.601, 22.865], [0.445, 2.345, 21.976], [0.948, 0.801, 11.429], [7.36, 9.355, 21.323], [8.912, 3.953, 20.922], [2.877, 5.956, 20.949], [8.665, 9.349, 23.045], [0.444, 5.851, 21.979], [0.444, 9.349, 21.987], [6.469, 7.605, 21.946], [1.157, 4.098, 23.752], [4.503, 4.094, 21.07], [4.45, 0.605, 21.03], [6.964, 1.395, 12.488], [9.255, 7.613, 18.913], [3.925, 3.78, 17.274], [1.055, 4.227, 19.602], [9.882, 7.604, 22.688], [9.513, 4.213, 18.979], [3.524, 4.105, 22.864], [3.492, 7.699, 18.855], [8.169, 1.01, 17.161], [2.941, 9.264, 21.026], [8.69, 8.686, 14.858], [4.934, 5.893, 13.589], [5.358, 1.05, 15.533], [5.406, 9.349, 20.489], [1.156, 0.604, 23.761], [9.391, 0.548, 18.944], [5.493, 0.287, 13.599], [2.413, 2.609, 17.328], [0.854, 7.842, 19.326], [2.195, 2.35, 22.912], [1.155, 7.598, 23.759], [7.993, 9.392, 19.355], [2.251, 9.479, 19.021], [4.44, 7.368, 16.11], [10.312, 5.879, 18.076], [2.882, 2.388, 21.057], [10.45, 5.769, 11.367], [2.316, 7.946, 11.12], [4.318, 8.269, 13.073], [5.018, 7.007, 12.477], [3.784, 7.041, 17.458], [9.065, 1.47, 10.962], [2.73, 2.286, 12.687], [9.623, 8.004, 11.408], [7.438, 5.111, 13.552], [3.41, 0.659, 19.236], [2.189, 9.988, 17.064], [3.622, 10.197, 14.899], [10.277, -0.008, 12.011], [10.294, 2.362, 18.568], [1.213, 9.095, 14.803], [8.484, 5.661, 15.951]]}, "run_times": ["melt and quench of 2 cells with the learned potential PET-MAD, 64 runs (160 atoms): 2,404 to 5,234 s each on 4 vCPUs (AMD EPYC, Intel Xeon).", "r²SCAN relaxation, 128 runs (160 atoms): 104 to 851 s each on 16 vCPUs (AMD EPYC, Intel Xeon).", "HSE06 single point, 4 runs (160 atoms): 372 to 573 s each on 16 vCPUs (AMD EPYC, Intel Xeon)."]}